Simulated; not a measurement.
{"formula": "C8H11ClCoN3O5P", "space_group": "C2/m", "property": "relaxed structure and formation energy", "method": {"name": "r²SCAN+rVV10", "program": "dft", "known_error": "On molecular and organic crystals with hydrogen in our tests, none with a Hubbard U, it put 14 formation energies 0.1 eV per atom below their measured enthalpies, and made volumes 5% too small, on average. Its competing phases and elements may have used any of our builds. Put on one zero, their energies agreed within 0.13 meV per atom in nine of ten, but about one magnetic run in fifty ended in another state."}, "notes": ["The hull is built from a list of measured and predicted phases of these elements, in the same method. Most of those were relaxed by a learned potential and then loosely by DFT, which in a few left the potential's cell as it was.", "In our tests the cohesive energies of 22 transition metals missed by 0.4 eV per atom on average, and a compound carries its elements' errors in proportion.", "The formation energy leaves out zero-point energy, which matters with so much hydrogen.", "An organic compound can lie far above the hull and still keep, since its bonds change only over high barriers.", "The groups are judged by their atoms' distances, and leave out bonds to metals.", "A label such as C1 counts that element's sites, in the structure's order.", "Our list of phases has no other structure of this formula, so none was compared.", "Without a U, the gap in r²SCAN+rVV10 of a compound with moments on an open d shell can be several times too narrow.", "r²SCAN+rVV10 can choose the wrong magnetic order, or give one to a crystal that really has none."], "caution": "Some of these results are doubtful; see the notes after them.", "structure": {"cell": {"a": 20.755, "b": 7.373, "c": 8.321, "beta": 100.53}, "sites": [["Co", "4e", 0.25, 0.25, 0], ["C", "4i", 0.0286, 0, 0.2135], ["C", "4i", 0.0974, 0, 0.715], ["C", "8j", 0.002, 0.1642, 0.7657], ["C", "8j", 0.0648, 0.163, 0.7301], ["C", "8j", 0.1264, 0.1466, 0.1336], ["P", "4i", 0.1815, 0, 0.6875], ["O", "4i", 0.1751, 0, 0.4965], ["O", "4i", 0.2836, 0, 0.4002], ["O", "4i", 0.3994, 0, 0.6423], ["O", "8j", 0.214, 0.1738, 0.7592], ["N", "4i", 0.0908, 0, 0.1646], ["N", "8j", 0.18, 0.0927, 0.086], ["H", "4i", 0.2195, 0, 0.4573], ["H", "8j", 0.0218, 0.2926, 0.2224], ["H", "8j", 0.0895, 0.291, 0.72], ["H", "8j", 0.1259, 0.3998, 0.4107], ["H", "8j", 0.1131, 0.2866, 0.1448], ["H", "8j", 0.2137, 0.3922, 0.6677], ["Cl", "4i", 0.3265, 0, 0.0404]], "relaxed_in": "r²SCAN+rVV10", "before_relaxation": {"source": "a measured one from the Crystallography Open Database", "space_group": "C2/m", "cell": {"a": 20.71, "b": 7.527, "c": 8.437, "beta": 99.75}, "sites": [["Co", "4e", 0.25, 0.25, 0], ["C", "4i", 0.0282, 0, 0.2213], ["C", "4i", 0.0983, 0, 0.7162], ["C", "8j", 0.0024, 0.1566, 0.7614], ["C", "8j", 0.066, 0.156, 0.7316], ["C", "8j", 0.1269, 0.1411, 0.1425], ["P", "4i", 0.1834, 0, 0.6956], ["O", "4i", 0.18, 0, 0.5089], ["O", "4i", 0.2917, 0, 0.4044], ["O", "4i", 0.3905, 0, 0.6678], ["O", "8j", 0.2143, 0.1694, 0.7666], ["N", "4i", 0.0919, 0, 0.1747], ["N", "8j", 0.18, 0.0907, 0.0915], ["H", "4i", 0.2173, 0, 0.4879], ["H", "8j", 0.0193, 0.2635, 0.2306], ["H", "8j", 0.0872, 0.2634, 0.7219], ["H", "8j", 0.1078, 0.4104, 0.4108], ["H", "8j", 0.115, 0.2588, 0.1548], ["H", "8j", 0.2046, 0.4222, 0.6665], ["Cl", "4i", 0.328, 0, 0.0349]]}}, "values": {"formation_energy_eV_per_atom": -0.558, "energy_above_hull_meV_per_atom": 214, "cohesive_energy_eV_per_atom": 4.75, "band_gap_eV": 1.58, "gap_is_direct": true, "least_direct_gap_eV": 1.58, "density_g_per_cm3": 1.88, "volume_Å3_per_atom": 10.43, "magnetic_order": "ferromagnetic", "kind_of_order_is_decided_in_this_method": false, "net_moment_μB_per_formula_unit": 3.0, "covalent_groups_of_non_metals_per_formula_unit": {"C8H7N3O3P": 1, "H2O": 2}, "dimensions_of_bonding": 2, "is_polar": false, "nearest_neighbours_Å": {"O–H": 0.97, "C–H": 1.08, "C–N": 1.31, "C–C": 1.39, "P–O": 1.52, "Co–O": 2.08, "Co–Cl": 2.42}, "neighbours": {"Co": "2 O at 2.08 Å, 2 N at 2.09 Å and 2 Cl at 2.42 Å [CoO₂N₂Cl₂ octahedron]", "C1": "2 C at 1.39 Å and 1 N at 1.42 Å", "C2": "2 C at 1.40 Å (119° apart) and 1 P at 1.80 Å", "C3 and C4": "1 H at 1.08 Å and 2 C at 1.39 to 1.40 Å (C–C–C 119 to 121°)", "C5": "1 H at 1.08 Å and 2 N at 1.31 and 1.36 Å (N–C–N 110°)", "P": "3 O (2 at 1.52 and 1 at 1.57 Å) and 1 C at 1.80 Å", "O1": "1 H at 1.03 Å and 1 P at 1.57 Å", "O2 and O3": "2 H at 0.97 to 0.98 Å (100 to 108° apart)", "O4": "1 P at 1.52 Å and 1 Co at 2.08 Å (P–O–Co 131°)", "N1": "3 C (2 at 1.36 and 1 at 1.42 Å)", "N2": "1 C at 1.31 Å, 1 N at 1.37 Å (C–N–N 108°) and 1 Co at 2.09 Å", "H1": "1 O at 1.03 Å, facing 1 O at 1.49 Å (O–H···O 180°)", "H2, H3 and H5": "1 C at 1.08 Å", "H4": "1 O at 0.97 Å, facing 1 O at 2.34 Å (O–H···O 112°)", "H6": "1 O at 0.98 Å, facing 1 O at 1.78 Å (O–H···O 169°)", "Cl": "2 Co at 2.42 Å (99° apart)"}, "shortest_distances_of_other_pairs_Å": {"Co–Co": 3.69}, "lowest_mixture_of_other_formulas": [{"formula": "(NH4)2HPO4", "space_group": "P2_1/c", "share_of_atoms": 0.32, "formation_energy_eV_per_atom": -1.097, "structure_is_from": "the Materials Project"}, {"formula": "C", "share_of_atoms": 0.263}, {"formula": "NH4Cl", "space_group": "P-43m", "share_of_atoms": 0.2, "formation_energy_eV_per_atom": -0.706, "structure_is_from": "the Materials Project"}, {"formula": "NH4CoPO4", "space_group": "P6_3", "share_of_atoms": 0.147, "formation_energy_eV_per_atom": -1.349}, {"formula": "Co3O4", "space_group": "Fd-3m", "share_of_atoms": 0.037, "formation_energy_eV_per_atom": -1.409, "structure_is_from": "the Materials Project"}, {"formula": "CoCO3", "space_group": "R-3c", "share_of_atoms": 0.02, "formation_energy_eV_per_atom": -1.426, "structure_is_from": "the Materials Project"}, {"formula": "N2", "space_group": "P4_2/mnm", "share_of_atoms": 0.013, "formation_energy_eV_per_atom": -0.047, "structure_is_from": "the Materials Project"}], "energy_above_that_mixture_meV_per_atom": 214}, "measured": ["Measured at an unlisted temperature: a = 20.710 Å, b = 7.527 Å, c = 8.437 Å and β = 99.75° (Zhang et al., Dalton transactions, 2016; COD 7039336). The relaxed volume is 3.4% smaller. In the measured cell, the relaxed fractional coordinates put the farthest atom 0.38 Å from its measured place. One C atom's 2 nearest C in the measured crystal lie at a mean of 1.36 Å, and in the relaxed one the same atoms lie at a mean of 1.39 Å. Either the calculation or the measurement may be at fault, since published coordinates are often much less sure than the cell."], "notes_on_the_results": {"notes": ["DFT reaches this structure both by itself and after a learned potential has taken the relaxation's first steps. No distortion of lower symmetry was looked for, except any that an order of spins or orbitals brings, so the crystal may be unstable against one.", "Through its 2 O, 2 N and 2 Cl, Co shares corners with 2 Co (Co–Cl–Co 99°) and 2 P. Through its 3 O, P shares corners with 2 Co. That count leaves out C.", "The strongest bonds, judged by their lengths, form layers and separate H₂O groups, and the shortest contact between those is O–H at 1.49 Å. Between atoms other than H it is O–O at 2.52 Å.", "The formation energy is relative to ferromagnetic fcc Co (lower in r²SCAN+rVV10 than its usual form), graphite, black P (measured enthalpies usually start from red P or else from white P, which lies higher), O₂ molecules, N₂ molecules, H₂ molecules and Cl₂ molecules.", "The magnetic order is undecided, since the lowest states are too close to rank with confidence.", "The band gap is direct, at Γ. Both edges of the gap belong to the minority spin. The conduction bands are as low at the zone-boundary point k = (1, 0, 0), to within 0.01 eV. Here k is in the reciprocal axes of the conventional cell."]}, "run_times": {"relaxation_and_ground_state": ["The learned potential PET-OMat, first guess at the structure, which DFT may not use (60 atoms): 14 s on 4 vCPUs (Intel Xeon).", "r²SCAN+rVV10 single point, 17 runs: from 10 s (60 atoms, 15 k-points, light settings) to 74 s (120 atoms, 18 k-points, spin-polarised, light settings) on 16 vCPUs (AMD EPYC), summing to 7.7 min.", "r²SCAN+rVV10 relaxation, 5 runs (spin-polarised): from 47 s (60 atoms, 15 k-points, 10 steps) to 90 s (120 atoms, 36 k-points, 2 steps) on 16 vCPUs (AMD EPYC), summing to 5.3 min.", "r²SCAN+rVV10 single point with band energies, 2 runs (60 atoms, 72 k-points, spin-polarised): 65 s (bands at 11 k-points) and 88 s (bands at 52 k-points) on 16 vCPUs (AMD EPYC).", "Together these used 4.2 vCPU-hours."]}}